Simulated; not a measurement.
{"formula": "Zr5In3Se", "space_group": "P6_3/mcm", "property": "optical response and colour of a metal", "method": {"name": "r²SCAN", "program": "dft", "known_error": "In our tests on 21 metals, its reflectance near 633 nm missed the measured one by 4 percentage points in the median, but by 19 to 28 in copper, TiN and AuAl₂, and in an earlier test by 38 in VN."}, "notes": ["The spectrum is that of independent particles, without local fields or spin–orbit coupling. The free electrons' damping isn't calculated, but taken as 0.1 eV. The transitions between bands are smeared by 0.1 eV, and their lifetimes, which would smooth peaks and dips, are left out.", "A reflectance is a flat surface's at normal incidence, and the colour is that of its mirror reflection in daylight. They and ε are means over polarisations. The film is free-standing and has that mean ε, and the sunlight is AM1.5G. The sphere is far smaller than the wavelength, and a value for a range is a mean over photon energy.", "The lowest plasmon is taken as the first energy at which ε₁ rises through zero with an ε₂ under 2, or under 5 if that zero is sharp. The strongest peak of energy loss can lie far higher. Over 8 eV ε₁ often grazes zero, so the plasmon can be many eV wide, and another zero could have counted. Its energy hasn't been tested against measurement."], "structure": {"cell": {"a": 8.625, "c": 6.146}, "sites": [["Zr", "4d", "1/3", "2/3", 0], ["Zr", "6g", 0.2565, 0, 0.25], ["In", "6g", 0.6041, 0, 0.25], ["Se", "2b", 0, 0, 0]], "relaxed_in": "r²SCAN", "starting_structure": "a guess, made by putting other elements into another crystal's structure, and relaxing or resizing it with learned potentials"}, "values": {"unscreened_plasma_energy_of_free_electrons_eV": 2.1, "least_unscreened_plasma_energy_over_polarisations_eV": 1.93, "polarisation_of_plasmon_and_onset": "along c", "lowest_plasmon_eV": 15.55, "interband_onset_eV": null, "reflectance_percent": {"450 nm": 46, "550 nm": 48, "633 nm": 50, "650 nm": 51}, "permittivity_at_633_nm": {"ε1": 2.0, "ε2": 18}, "interband_ε2": {"0.5 eV": 48, "0.75 eV": 36, "1 eV": 24, "1.25 eV": 25, "1.5 eV": 26, "2 eV": 17, "3 eV": 12, "5 eV": 9.8}, "colour_CIELAB": {"L*": 75, "a*": 0, "b*": 2, "C*": 2}, "sunlight_absorbed_by_an_opaque_piece_percent": 48, "daylight_through_a_10_nm_film_percent": 27, "width_of_hyperbolic_range_eV": 0.0, "absorption_of_a_small_sphere_in_water_um2_per_um3": {"400 to 700 nm": 15, "700 to 1350 nm": 4.9}, "mean_interband_ε2_from_800_to_2500_nm": 30}, "ground_state": {"method": "r²SCAN", "program": "dft", "energy_above_hull_meV_per_atom": 0, "magnetic_order": "none"}, "notes_on_the_results": {"notes": ["The free electrons' plasma energy is 2.10 eV (1.9 across c and 2.4 along c). The plasmon is given for light polarised along c, where the crystal conducts best. That polarisation's ε₁ first rises through zero at 0.84 eV, but with an ε₂ of 30 that is too damped to count as a plasmon. The lowest zero that is sharp, or has little loss, is the plasmon at 15.55 eV.", "For light polarised along c, the ε₂ of the transitions between bands is already over 1 at 0.3 eV, the lowest energy that is looked at, so no onset is given. A clear window, in which it stays under 1 just above the plasmon, is looked for only where the plasmon lies under 5 eV.", "At 633 nm, depending on the polarisation, it reflects 51% across c and 47% along c, a contrast of 4 points.", "The absorption of a small sphere of it in water has no strong, clear peak between 0.5 and 5 eV, but rises to 48 μm² per μm³ by 5 eV. The sphere's plasmon needs ε₁ near −3.5 and a small ε₂.", "From 5.45 eV to 6.19 eV, ε₁ is negative for one polarisation and positive for another, and that is the widest of several such stretches. But to count as hyperbolic it has to be larger in size than ε₂ in both, and no such range is 0.05 eV wide. Within that stretch it comes nearest at 6.04 eV, where ε is 0.79 + 9.1i across c and −1.9 + 8.1i along c."]}, "run_times": {"this_property": ["r²SCAN single point with independent-particle optics (18 atoms, 175 k-points, 280 bands, k·p interpolation between the k-points): 3.0 min on 4 vCPUs (AMD EPYC)."]}}